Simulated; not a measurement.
{"formula": "CaRuIrSi2", "space_group": "I-4m2", "property": "Mössbauer parameters", "of": {"nucleus": "99Ru"}, "method": {"name": "r²SCAN", "program": "dft", "known_error": "In our tests its isomer shifts missed 11 measured ones by 0.06 mm/s on average, of a range of 1.9."}, "notes": ["The parameters are for atoms at rest. Velocities are for the γ ray of 89.4 keV. The coupling is eQVzz, for the excited level's tabulated quadrupole moment Q of +231 mb (Stone, IAEA, INDC(NDS)-0833, 2021).", "The isomer shift is against Ru metal, from the density at the nucleus by a straight line that is fitted to the measured shifts of 11 sites. Four of those are complex ions, which we calculated in salts of our own choice. We haven't compared this nucleus's calculated couplings with measured ones.", "Spin–orbit coupling is left out, which can move the gradients at and beside Ir. In our tests it moved some heavy elements' by next to nothing, and Bi's in Bi₂Se₃ by over half."], "structure": {"cell": {"a": 4.146, "c": 9.757}, "sites": [["Ca", "2a", 0, 0, 0], ["Ru", "2c", 0, 0.5, 0.25], ["Ir", "2d", 0, 0.5, 0.75], ["Si", "4e", 0, 0, 0.3683]], "relaxed_in": "r²SCAN", "starting_structure": "a calculated one from the Open Quantum Materials Database"}, "values": {"sites": {"Ru": {"isomer_shift_mm_per_s": -0.36, "quadrupole_coupling_mm_per_s": 0.31, "Vzz_1e21_V_per_m2": 3.99, "asymmetry": 0, "Vzz_axis": "along c"}}}, "ground_state": {"method": "r²SCAN", "program": "dft", "energy_above_hull_meV_per_atom": 0, "magnetic_order": "none"}, "notes_on_the_results": {"notes": ["By Löwdin's projections, Ru's d orbitals hold 7.59 electrons, and dxy + dx²−y² − (dxz + dyz)/2 − dz² is −0.27, with z along the axis of Vzz. These counts move charge from anions to cations, so they compare only between sites with like neighbours, and to about 0.03 electron. A positive imbalance makes Vzz more positive, but uneven p orbitals, which aren't counted, often outweigh it."]}, "run_times": {"this_property": ["r²SCAN single point with electric field gradients, 2 runs (5 atoms): 22 s (2,025 k-points) and 43 s (4,800 k-points) on 4 vCPUs (AMD EPYC).", "r²SCAN single point (5 atoms, 1,125 k-points): 17 s on 4 vCPUs (AMD EPYC).", "Together these used 5.5 vCPU-minutes."]}}